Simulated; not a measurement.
{"material": "amorphous SiO₂/largely crystalline HfO₂ with an oxide layer of 50% Ge and 50% In", "family": "dipole layers between amorphous silica and largely crystalline hafnia", "design": {"dopant": "In", "codopant": "Ge", "share": 50}, "added_cations_1e14_per_cm2": {"Ge": 3.63, "In": 3.63}, "method": "Learned potentials made this structure. NEP89 quenched the two films, and PET-MAD relaxed them, and then, with every mass set to 25 u, melted the middle of the stack at 5000 K, held it at 3200 K for 4.5 ps, cooled it to 1400 K in 9 ps and then to 100 K, and relaxed it. r²SCAN at 500 eV (PAW, Γ point, dipole correction) then relaxed it for up to 12 steps, towards 0.12 eV/Å. Atoms tagged 0 stayed where the potentials put them, and those tagged 2 moved as one body. The undoped stacks' and crystalline oxides' values were calculated beforehand in the DFT code, with the same PAW files. A threshold shift is the vacuum step of a blank, which is the same stack with a layer of HfO₂, less this stack's.", "check_against_measurements": "This method missed its check: for six elements, differences between mean shifts were 0.32 V off, where 0.25 was allowed and predicting no change gives 0.44. That supports a large change's direction, and not its size. The other quantities are unchecked. No measured shift was compared for Ge. No measured shift was compared for In.", "limits": "There is no silicon channel, gate metal or fixed charge, and the layer was put at the interface by hand. The potentials have no explicit long-range electrostatics. PET-MAD's energies favour large dipoles more than r²SCAN's do, so it probably exaggerates differences between layers. The slab's free faces can set its gap. The melt's height is fixed by an assumed volume for each oxide, which the added thickness mostly repeats.", "note": "This is one small glass. Its step scatters from glass to glass by 0.6 to 1.2 V, depending on the layer, so only the mean of many is a prediction. A state's shares are as the DFT code divides it among the atoms, and another division would give other shares.", "zero_of_the_shifts": "The blank only adds HfO₂ to HfO₂, which should shift nothing, yet its vacuum step lies 0.26 ± 0.05 V from that of the stack with no layer, for an unknown cause. So the zero of these shifts is unsure by about that much, and those from the blank were mostly more negative than the measured ones. This layer's mean shift is negative from the blank and positive from the stack with no layer, so the calculation doesn't show which way it moves a threshold.", "threshold_shift_of_all_cells_V": {"mean": -0.031, "standard_error": 0.067, "cells": 126, "mean_from_the_stack_with_no_layer": 0.234}, "r2SCAN": {"vacuum_step_hafnia_less_silica_eV": -1.474, "slab_gap_eV": 3.411, "highest_filled_state_shares": {"Si": 0.01, "O": 0.95, "Hf": 0.03, "Ge": 0.0, "In": 0.0}, "lowest_empty_state_shares": {"Si": 0.04, "O": 0.51, "Hf": 0.03, "Ge": 0.04, "In": 0.38}, "threshold_shift_V": -0.668, "largest_force_left_eV_per_angstrom": 0.1, "dopants": {"Ge": {"effective_coordination_number": 4.38, "oxygen_bond_angstrom": 1.799, "share_of_its_oxygens_on_Si": 0.29, "share_of_its_oxygens_on_Hf": 0.47}, "In": {"effective_coordination_number": 4.07, "oxygen_bond_angstrom": 2.097, "share_of_its_oxygens_on_Si": 0.38, "share_of_its_oxygens_on_Hf": 0.56}}, "Si_O_Si_bridges": 40, "oxygens_on_one_Si": 16, "O_O_bonds": 0}, "structure_from_the_learned_potentials": {"cell_angstrom": [10.5, 10.5, 29.0], "elements": "Si Si O O O Si O Si Si O O Si O O Si O O O O O O Si O O Si Si Si Si O O O Si O O O O Si O Si O O O O O Si O O O Si O O Si O Si O O Si O O O Si O Si O O O O O Si O Si O Hf O Hf O O O O O O O O O Hf Hf Hf Hf O O O O O O O Hf Hf Hf O O O O O Hf Hf O O O O Hf O Hf O O O Hf O Hf Hf O Hf O O Hf O O O O Hf Hf Hf O Hf O O O O O Hf O Hf O O O O Ge O O Ge O O O O O O O O O In O O In In In Ge Ge", "tags": "1101001110111000010010110100001001100010000000110111110001011111001110111111111111212121212221121122212222212222121221221212122121211121211112221111111111111111111111", "positions_angstrom": [[9.938, 6.872, 10.982], [5.682, 7.481, 9.54], [6.332, 1.3, 5.213], [6.43, 3.726, 13.466], [5.314, 8.679, 8.42], [4.929, 1.329, 6.067], [4.142, 4.344, 12.215], [8.161, 4.259, 10.581], [1.249, 0.316, 11.623], [9.841, 3.925, 6.94], [6.59, 4.305, 11.005], [9.622, 2.352, 12.769], [1.54, 3.379, 11.666], [1.359, 10.039, 5.459], [8.41, 9.022, 7.407], [3.289, 8.158, 5.64], [5.456, 6.79, 6.436], [8.896, 5.672, 10.731], [3.045, 9.826, 7.652], [9.927, 9.384, 6.978], [4.504, 6.453, 9.999], [8.284, 3.799, 7.402], [3.102, 2.541, 9.769], [1.888, 9.445, 16.484], [10.483, 0.13, 6.105], [1.448, 6.445, 13.436], [7.74, 1.018, 5.987], [6.879, 6.454, 7.131], [4.402, 2.863, 6.147], [0.426, 1.409, 6.975], [0.05, 1.162, 12.255], [3.821, 6.833, 6.419], [3.861, 0.31, 5.376], [1.457, 3.601, 16.243], [8.41, 1.692, 13.672], [8.003, 7.577, 6.802], [0.567, 2.962, 7.366], [3.082, 6.84, 7.897], [1.77, 3.46, 10.049], [7.867, 2.301, 6.974], [8.279, 9.181, 8.999], [9.19, 0.723, 5.234], [6.716, 6.516, 8.75], [3.444, 5.372, 5.792], [4.472, 10.071, 8.426], [1.948, 3.514, 6.792], [5.176, 2.106, 11.548], [4.405, 0.246, 9.874], [2.856, 9.693, 6.022], [9.069, 8.201, 11.343], [8.971, 3.209, 11.55], [3.397, 5.727, 9.091], [6.482, 8.177, 10.736], [0.605, 10.492, 16.512], [8.104, 3.951, 8.993], [0.556, 2.949, 8.984], [3.469, 4.04, 6.742], [2.856, 7.115, 12.949], [7.447, 10.14, 6.769], [0.941, 0.033, 10.063], [5.588, 3.627, 12.076], [2.761, 0.967, 11.786], [0.23, 2.874, 15.492], [1.94, 4.962, 13.874], [3.98, 4.497, 8.247], [5.157, 0.792, 7.6], [2.112, 5.061, 9.796], [7.657, 10.406, 11.386], [3.888, 1.493, 10.744], [7.414, 4.981, 6.706], [7.894, 9.031, 10.6], [0.272, 7.192, 9.625], [3.947, 6.472, 19.655], [9.377, 5.54, 19.365], [7.562, 1.342, 19.721], [7.087, 10.268, 18.633], [9.374, 0.302, 19.581], [6.149, 1.266, 14.759], [5.675, 7.932, 19.99], [1.378, 6.04, 17.661], [0.9, 7.151, 14.762], [9.096, 2.757, 20.125], [2.213, 9.633, 23.779], [4.261, 7.443, 15.535], [2.211, 2.949, 22.253], [0.592, 6.679, 19.555], [5.71, 8.198, 22.259], [8.953, 9.154, 18.414], [3.961, 6.795, 21.773], [5.515, 2.392, 19.974], [9.212, 9.63, 23.783], [7.46, 9.317, 21.966], [2.21, 1.573, 23.726], [0.45, 8.453, 18.548], [7.431, 2.546, 18.185], [3.963, 0.284, 23.35], [2.201, 4.137, 18.071], [8.977, 3.867, 18.249], [2.211, 6.824, 23.728], [0.461, 9.317, 21.963], [0.464, 6.796, 21.772], [5.7, 5.332, 19.904], [0.461, 4.067, 21.96], [5.711, 2.95, 22.253], [7.462, 0.283, 23.351], [2.209, 4.382, 23.78], [7.46, 6.797, 21.772], [5.754, 3.364, 16.306], [3.96, 1.546, 21.769], [7.462, 5.533, 23.352], [0.464, 1.545, 21.767], [9.211, 2.949, 22.253], [3.222, 2.44, 14.189], [5.712, 4.378, 23.782], [3.74, 7.952, 18.14], [3.961, 5.533, 23.354], [7.462, 1.545, 21.768], [5.545, 9.05, 18.124], [0.462, 5.533, 23.351], [9.212, 6.82, 23.726], [0.532, 1.582, 19.678], [3.962, 4.067, 21.965], [3.802, 2.404, 17.931], [9.211, 8.199, 22.257], [2.296, 7.97, 20.177], [3.964, 9.32, 21.962], [9.211, 1.569, 23.722], [4.033, 5.1, 18.022], [2.212, 8.2, 22.256], [2.303, 9.424, 18.692], [0.462, 0.284, 23.349], [2.193, 5.4, 19.894], [5.636, 3.86, 18.304], [9.022, 7.933, 20.114], [5.711, 9.627, 23.787], [2.436, 2.786, 20.034], [9.212, 4.38, 23.78], [2.202, 0.354, 20.126], [7.224, 2.874, 14.998], [0.526, 1.249, 15.504], [7.407, 6.529, 19.557], [5.712, 1.567, 23.72], [7.462, 4.067, 21.963], [5.708, 6.818, 23.728], [4.323, 10.434, 19.016], [2.724, 3.665, 13.053], [7.312, 5.068, 18.015], [6.646, 8.87, 14.446], [3.765, 1.515, 19.744], [10.408, 3.224, 13.92], [0.403, 3.248, 18.541], [1.07, 0.614, 17.976], [4.197, 9.548, 13.411], [9.228, 3.267, 16.205], [4.838, 10.022, 16.34], [7.352, 7.862, 17.986], [1.407, 9.452, 12.51], [9.641, 9.836, 16.662], [7.11, 10.498, 13.321], [3.261, 8.604, 10.644], [0.365, 6.463, 12.235], [1.558, 8.701, 9.516], [4.334, 1.742, 15.804], [2.3, 7.313, 16.205], [4.965, 8.881, 14.891], [3.022, 8.73, 12.368]]}, "structure_after_r2SCAN": {"cell_angstrom": [10.5, 10.5, 29.0], "elements": "Si Si O O O Si O Si Si O O Si O O Si O O O O O O Si O O Si Si Si Si O O O Si O O O O Si O Si O O O O O Si O O O Si O O Si O Si O O Si O O O Si O Si O O O O O Si O Si O Hf O Hf O O O O O O O O O Hf Hf Hf Hf O O O O O O O Hf Hf Hf O O O O O Hf Hf O O O O Hf O Hf O O O Hf O Hf Hf O Hf O O Hf O O O O Hf Hf Hf O Hf O O O O O Hf O Hf O O O O Ge O O Ge O O O O O O O O O In O O In In In Ge Ge", "tags": "1101001110111000010010110100001001100010000000110111110001011111001110111111111111212121212221121122212222212222121221221212122121211121211112221111111111111111111111", "positions_angstrom": [[9.579, 6.729, 10.911], [5.662, 7.474, 9.519], [6.332, 1.3, 5.213], [6.122, 3.785, 13.339], [5.314, 8.679, 8.42], [4.929, 1.329, 6.067], [3.806, 4.232, 12.162], [7.797, 4.194, 10.542], [0.822, 0.267, 11.497], [9.841, 3.925, 6.94], [6.187, 4.108, 10.794], [9.123, 2.249, 12.665], [1.261, 3.367, 11.563], [1.359, 10.039, 5.459], [8.41, 9.022, 7.407], [3.289, 8.158, 5.64], [5.456, 6.79, 6.436], [8.392, 5.64, 10.919], [3.045, 9.826, 7.652], [9.927, 9.384, 6.978], [4.478, 6.481, 10.014], [8.284, 3.799, 7.402], [3.046, 2.558, 9.787], [1.012, 9.369, 16.247], [10.483, 0.13, 6.105], [1.128, 6.346, 13.286], [7.74, 1.018, 5.987], [6.879, 6.454, 7.131], [4.402, 2.863, 6.147], [0.426, 1.409, 6.975], [-0.315, 1.14, 12.204], [3.821, 6.833, 6.419], [3.861, 0.31, 5.376], [0.716, 3.484, 16.046], [7.9, 1.644, 13.583], [8.003, 7.577, 6.802], [0.567, 2.962, 7.366], [3.082, 6.84, 7.897], [1.711, 3.495, 10.018], [7.867, 2.301, 6.974], [8.279, 9.181, 8.999], [9.19, 0.723, 5.234], [6.716, 6.516, 8.75], [3.444, 5.372, 5.792], [4.472, 10.071, 8.426], [1.948, 3.514, 6.792], [4.876, 1.942, 11.676], [4.286, 0.16, 9.904], [2.856, 9.693, 6.022], [8.947, 8.174, 11.332], [8.537, 3.058, 11.413], [3.386, 5.743, 9.085], [6.411, 8.191, 10.73], [-0.279, 10.398, 16.203], [8.104, 3.951, 8.993], [0.556, 2.949, 8.984], [3.469, 4.04, 6.742], [2.535, 7.083, 12.886], [7.447, 10.14, 6.769], [0.432, -0.045, 9.958], [5.256, 3.54, 11.994], [2.368, 0.848, 11.566], [-0.497, 2.803, 15.275], [1.66, 4.92, 13.844], [3.98, 4.497, 8.247], [5.157, 0.792, 7.6], [2.092, 5.083, 9.781], [7.517, 10.439, 11.307], [3.641, 1.381, 10.733], [7.414, 4.981, 6.706], [7.811, 9.052, 10.579], [-0.204, 6.958, 9.464], [2.992, 6.403, 19.369], [8.418, 5.506, 19.098], [6.556, 1.272, 19.352], [6.077, 10.188, 18.287], [8.375, 0.263, 19.209], [5.536, 1.255, 14.532], [4.683, 7.857, 19.632], [0.478, 5.972, 17.405], [0.444, 7.082, 14.527], [8.089, 2.7, 19.795], [1.209, 9.57, 23.442], [3.884, 7.648, 15.672], [1.207, 2.886, 21.916], [-0.342, 6.6, 19.211], [4.706, 8.135, 21.922], [7.971, 9.107, 18.057], [2.957, 6.732, 21.436], [4.581, 2.318, 19.66], [8.208, 9.566, 23.447], [6.456, 9.254, 21.629], [1.206, 1.51, 23.389], [-0.549, 8.396, 18.272], [6.525, 2.469, 17.782], [2.959, 0.221, 23.014], [1.323, 4.05, 17.858], [8.067, 3.827, 17.999], [1.207, 6.761, 23.392], [-0.543, 9.254, 21.626], [-0.54, 6.733, 21.435], [4.734, 5.258, 19.593], [-0.543, 4.004, 21.624], [4.707, 2.887, 21.917], [6.458, 0.22, 23.015], [1.205, 4.319, 23.443], [6.456, 6.734, 21.436], [4.904, 3.385, 15.98], [2.956, 1.483, 21.433], [6.458, 5.47, 23.015], [-0.54, 1.482, 21.431], [8.207, 2.886, 21.916], [2.542, 2.246, 13.988], [4.708, 4.315, 23.446], [2.723, 7.886, 17.866], [2.957, 5.47, 23.017], [6.458, 1.482, 21.432], [4.575, 8.914, 17.694], [-0.542, 5.47, 23.014], [8.208, 6.757, 23.389], [-0.457, 1.515, 19.354], [2.958, 4.004, 21.628], [2.945, 2.374, 17.666], [8.207, 8.136, 21.92], [1.307, 7.899, 19.866], [2.96, 9.256, 21.625], [8.207, 1.506, 23.385], [3.104, 5.089, 17.688], [1.208, 8.137, 21.919], [1.3, 9.382, 18.426], [-0.542, 0.221, 23.012], [1.264, 5.325, 19.647], [4.707, 3.831, 17.976], [7.972, 7.922, 19.78], [4.707, 9.564, 23.451], [1.49, 2.711, 19.697], [8.208, 4.317, 23.444], [1.204, 0.307, 19.84], [6.586, 2.82, 14.93], [-0.275, 1.174, 15.22], [6.441, 6.496, 19.232], [4.708, 1.504, 23.384], [6.458, 4.004, 21.626], [4.704, 6.756, 23.392], [3.313, 10.337, 18.671], [2.339, 3.607, 12.962], [6.393, 5.01, 17.728], [6.159, 8.952, 14.284], [2.818, 1.432, 19.405], [9.847, 3.265, 13.729], [-0.524, 3.236, 18.305], [0.095, 0.557, 17.676], [3.786, 9.493, 13.111], [8.497, 3.206, 15.978], [4.065, 10.132, 16.019], [6.386, 7.788, 17.629], [0.995, 9.382, 12.359], [8.74, 9.773, 16.321], [6.548, 10.567, 13.082], [2.748, 8.452, 10.413], [0.16, 6.265, 12.009], [0.959, 8.595, 9.425], [3.646, 1.675, 15.581], [1.718, 7.242, 16.048], [4.475, 8.942, 14.652], [2.583, 8.64, 12.134]]}, "run_times": ["melt and quench of 2 cells with the learned potential PET-MAD, 64 runs (166 atoms): 2,093 to 8,731 s each on 4 vCPUs (AMD EPYC, Intel Xeon).", "r²SCAN relaxation, 128 runs (166 atoms): 123 to 1,197 s each on 16 vCPUs (AMD EPYC, Intel Xeon).", "HSE06 single point, 4 runs (166 atoms): 577 to 977 s each on 16 vCPUs (AMD EPYC, Intel Xeon)."]}